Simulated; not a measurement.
{"formula": "Sr3InN3", "space_group": "P6_3/m", "property": "band gap under pressure", "method": {"name": "r²SCAN, from cells of slightly less and more volume with the shape and atoms relaxed, at 0 K", "program": "dft", "known_error": "In our tests of r²SCAN on nine mostly stiff crystals without moments, the gap's dE/d ln V was on average 1.0 eV from the measured one and its dE/dP 7 meV per GPa, though a soft crystal's error per GPa can be many times that."}, "values": {"gap_slope_with_pressure_meV_per_GPa": 22.8, "gap_slope_with_log_volume_eV": -1.54, "least_direct_gap_slope_with_log_volume_eV": -1.25, "hydrostatic_bulk_modulus_GPa": 67.8}, "structure": {"cell": {"a": 7.791, "c": 5.442}, "sites": [["Sr", "6h", 0.3489, 0.0692, 0.25], ["In", "2c", "1/3", "2/3", 0.25], ["N", "6h", 0.0769, 0.6949, 0.25]], "relaxed_in": "r²SCAN", "starting_structure": "a calculated one from the Alexandria database"}, "ground_state": {"method": "r²SCAN", "program": "dft", "energy_above_hull_meV_per_atom": 71, "band_gap_eV": 0.65, "magnetic_order": "none"}, "notes_on_the_results": {"notes": ["With 2% less and more volume (steps of 0.02 in ln V), and the shape and atoms relaxed, the pressure changes by +1.42 and −1.29 GPa, which is a bulk modulus of 67.8 GPa. Each 1% of volume changes a by 0.33% and c by 0.34%.", "The r²SCAN gap changes by +31 meV when squeezed and by −31 meV when stretched, so dE/d ln V is −1.54 eV and dE/dP is 22.8 meV per GPa.", "The least direct gap changes by +25 meV when squeezed and by −25 meV when stretched, so its dE/d ln V is −1.25 eV and its dE/dP is 18.5 meV per GPa.", "The remaining notes are on the crystal's structure and ground state.", "At its size, the gap in r²SCAN is typically 20 to 40% too narrow, by our tests, and can be under half the real one."]}, "run_times": {"this_property": ["r²SCAN relaxation in a fixed cell, 7 runs (14 atoms, 175 k-points): from 5 s (1 step) to 12 s (3 steps) on 16 vCPUs (AMD EPYC), summing to 60 s.", "r²SCAN single point with band energies, 3 runs (14 atoms, 96 k-points, bands at 29 k-points): 18 to 22 s each on 4 vCPUs (Intel Xeon), summing to 61 s.", "Together these used 20 vCPU-minutes."]}}